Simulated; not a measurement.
{"formula": "Rb2LiGeI5", "space_group": "Cmc2_1", "property": "electric field gradients and quadrupole couplings", "method": {"name": "r²SCAN+rVV10", "program": "dft", "known_error": "In our tests on 74 crystals, 83 quadrupole couplings of various elements lay typically 10% from the measured ones, and within 25% four times in five, though small ones can be far off."}, "notes": ["The gradients are for atoms at rest. Vzz is the tensor's principal value of largest size. A coupling is the size of eQVzz/h, for the isotope's tabulated quadrupole moment Q (Stone, IAEA, INDC(NDS)-0833, 2021). A site's number counts its element's sites in the structure's order.", "Spin–orbit coupling is left out, which can move the gradients at and beside I. In our tests it moved some heavy elements' by next to nothing, and Bi's in Bi₂Se₃ by over half.", "The remaining notes are on the crystal's structure and ground state.", "The gap of a halide in r²SCAN+rVV10 is typically 25 to 35% too narrow, by our tests.", "With spin–orbit coupling a gap in r²SCAN+rVV10 is usually too narrow, so it needn't be nearer the real one than the gap without."], "caution": "The crystal's structure or ground state is in some doubt; see the notes after the results.", "values": {"sites": {"Rb1": {"Vzz_1e21_V_per_m2": -3.57, "asymmetry": 0.5, "isotope": "87Rb", "quadrupole_coupling_size_MHz": 11.5, "highest_NQR_line_MHz": 5.99}, "Rb2": {"Vzz_1e21_V_per_m2": -1.04, "asymmetry": 0.66, "isotope": "87Rb", "quadrupole_coupling_size_MHz": 3.36, "highest_NQR_line_MHz": 1.8}, "Li": {"Vzz_1e21_V_per_m2": 0.089, "asymmetry": 0.37, "isotope": "7Li", "quadrupole_coupling_size_MHz": 0.086, "highest_NQR_line_MHz": 0.044}, "Ge": {"Vzz_1e21_V_per_m2": -4.26, "asymmetry": 0.14, "isotope": "73Ge", "quadrupole_coupling_size_MHz": 20.2, "highest_NQR_line_MHz": 3.36}, "I1": {"Vzz_1e21_V_per_m2": 13.8, "asymmetry": 0.55, "Vzz_axis": "at 82° to its shortest bond (to Li)", "isotope": "127I", "quadrupole_coupling_size_MHz": 229, "highest_NQR_line_MHz": 65.4}, "I2": {"Vzz_1e21_V_per_m2": -27.8, "asymmetry": 0.52, "Vzz_axis": "along b", "isotope": "127I", "quadrupole_coupling_size_MHz": 462, "highest_NQR_line_MHz": 132}, "I3": {"Vzz_1e21_V_per_m2": -18.5, "asymmetry": 0.45, "Vzz_axis": "at 13° to its shortest bond (to Li)", "isotope": "127I", "quadrupole_coupling_size_MHz": 308, "highest_NQR_line_MHz": 89.1}, "I4": {"Vzz_1e21_V_per_m2": 32.5, "asymmetry": 0.25, "Vzz_axis": "towards a neighbouring Ge", "isotope": "127I", "quadrupole_coupling_size_MHz": 541, "highest_NQR_line_MHz": 160}, "I5": {"Vzz_1e21_V_per_m2": -5.38, "asymmetry": 0.6, "Vzz_axis": "along a", "isotope": "127I", "quadrupole_coupling_size_MHz": 89.5, "highest_NQR_line_MHz": 25.3}}}, "structure": {"cell": {"a": 4.574, "b": 20.923, "c": 14.572}, "sites": [["Rb", "4a", 0, 0.1043, 0], ["Rb", "4a", 0, 0.1288, 0.3808], ["Li", "4a", 0, 0.4339, 0.2334], ["Ge", "4a", 0, 0.2123, 0.6647], ["I", "4a", 0, 0.062, 0.6311], ["I", "4a", 0, 0.2784, 0.0278], ["I", "4a", 0, 0.3046, 0.3059], ["I", "4a", 0, 0.3486, 0.6857], ["I", "4a", 0, 0.4999, 0.39]], "relaxed_in": "r²SCAN+rVV10", "starting_structure": "a calculated one from the Alexandria database"}, "ground_state": {"method": "r²SCAN+rVV10", "program": "dft", "energy_above_hull_meV_per_atom": 17, "magnetic_order": "none"}, "notes_on_the_results": {"notes": ["By Löwdin's projections, I2's p orbital along the axis of Vzz holds 1.93 electrons, and the two across it 1.71 each on average; I3's p orbital along the axis of Vzz holds 1.91 electrons, and the two across it 1.74 each on average; I4's p orbital along the axis of Vzz holds 1.62 electrons, and the two across it 1.92 each on average. These counts move charge from anions to cations, so they compare only between sites with like neighbours, and to about 0.03 electron. In our tests such counts followed large changes of a gradient, but not always those of about 10%.", "The remaining notes are on the crystal's structure and ground state.", "The crystal's relaxation moved far from the starting structure."]}, "run_times": {"this_property": ["r²SCAN+rVV10 single point with electric field gradients (18 atoms, 81 k-points): 23 s on 16 vCPUs (Intel Xeon).", "r²SCAN+rVV10 single point (18 atoms, 81 k-points): 53 s on 16 vCPUs (Intel Xeon).", "Together these used 20 vCPU-minutes."]}}